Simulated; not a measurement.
{"series": "on several surfaces: first Et is adsorbed alone; and in this step it breaks at its C–H bond", "what_changes": "the surface", "about": "These values are gathered from the members' own records, and the series may have further members that aren't given here. A pair of members is compared in the methods that have both. The methods disagree on it if two put it in opposite orders, each by more than any stated margin, and it's otherwise too close to tell if one is within that margin. Signs are counted likewise. A percentage is null where the mean size is within the margin. Agreement between methods doesn't show that they're right.", "quantities": [{"quantity": "the barrier from the lowest earlier minimum on the surface to the saddle, in eV", "methods_and_checks": [{"for": ["bare Al(111)", "bare Cu(111)", "bare Ir(111)", "bare Mo(110)", "bare Pt(111)", "bare Ru(0001)", "bare Ta(110)", "bare W(110)"], "about": "Plane-wave PAW DFT on slabs in the DFT code, with no zero-point terms. A learned potential proposed the structures, r²SCAN+rVV10 converged them, and any other method is a single point on those. This sort of step passed our check against measurements. Against 3 measured barriers to breaking a C–H bond of an alkyl or of formate, on Cu and Al, with zero-point terms added, r²SCAN+rVV10 was off by 0.17 eV on average (16% of their mean size), and too low in each. On the same structures the error was 0.20 eV (19%) in rev-vdW-DF2, 0.23 eV (22%) in RPBE. Of 2 differences over 0.3 eV between those cases, r²SCAN+rVV10 had the right sign in 2, and was off by 0.21 eV (30%) on average. One reference rests on a desorption peak with an assumed prefactor, and no other bond or metal was checked. RPBE has no dispersion term, so can put a state that dispersion binds, as it does a large adsorbed molecule, far too high. The methods' agreement is therefore also counted without it."}, {"for": ["bare Rh(111)"], "about": "Plane-wave PAW DFT on slabs in the DFT code, with no zero-point terms. A learned potential proposed the structures, r²SCAN+rVV10 converged them, and any other method is a single point on those. This sort of step passed our check against measurements. Against 3 measured barriers to breaking a C–H bond of an alkyl or of formate, on Cu and Al, with zero-point terms added, r²SCAN+rVV10 was off by 0.17 eV on average (16% of their mean size), and too low in each. On the same structures the error was 0.20 eV (19%) in rev-vdW-DF2, 0.23 eV (22%) in RPBE. Of 2 differences over 0.3 eV between those cases, r²SCAN+rVV10 had the right sign in 2, and was off by 0.21 eV (30%) on average. One reference rests on a desorption peak with an assumed prefactor, and no other bond or metal was checked. The methods' agreement is therefore also counted without them."}], "members": [{"member": "bare Al(111)", "r²SCAN+rVV10": 1.53, "rev-vdW-DF2": 1.45, "RPBE": 1.52}, {"member": "bare Cu(111)", "r²SCAN+rVV10": 0.73, "rev-vdW-DF2": 0.75, "RPBE": 0.88}, {"member": "bare Ir(111)", "r²SCAN+rVV10": 0.45, "rev-vdW-DF2": 0.5, "RPBE": 0.65}, {"member": "bare Mo(110)", "r²SCAN+rVV10": 0.32, "rev-vdW-DF2": 0.29, "RPBE": 0.33}, {"member": "bare Pt(111)", "note": "Its own record lists a doubt.", "r²SCAN+rVV10": 0.64, "rev-vdW-DF2": 0.68, "RPBE": 0.87}, {"member": "bare Rh(111)", "note": "Its own record lists a doubt.", "r²SCAN+rVV10": 0.38, "rev-vdW-DF2": 0.38, "RPBE": 0.52}, {"member": "bare Ru(0001)", "r²SCAN+rVV10": 0.2, "rev-vdW-DF2": 0.24, "RPBE": 0.41}, {"member": "bare Ta(110)", "r²SCAN+rVV10": 0.31, "rev-vdW-DF2": 0.3, "RPBE": 0.32}, {"member": "bare W(110)", "RPBE": 0.31}]}, {"quantity": "the largest rise on the whole way from the reactants to the products, any desorption included, in eV", "methods_and_checks": [{"for": ["bare Al(111)", "bare Cu(111)", "bare Ir(111)", "bare Mo(110)", "bare Pt(111)", "bare Ru(0001)", "bare Ta(110)", "bare W(110)"], "about": "Plane-wave PAW DFT on slabs in the DFT code, with no zero-point terms. A learned potential proposed the structures, r²SCAN+rVV10 converged them, and any other method is a single point on those. This sort of step passed our check against measurements. Against 3 measured barriers to breaking a C–H bond of an alkyl or of formate, on Cu and Al, with zero-point terms added, r²SCAN+rVV10 was off by 0.17 eV on average (16% of their mean size), and too low in each. On the same structures the error was 0.20 eV (19%) in rev-vdW-DF2, 0.23 eV (22%) in RPBE. Of 2 differences over 0.3 eV between those cases, r²SCAN+rVV10 had the right sign in 2, and was off by 0.21 eV (30%) on average. One reference rests on a desorption peak with an assumed prefactor, and no other bond or metal was checked. RPBE has no dispersion term, so can put a state that dispersion binds, as it does a large adsorbed molecule, far too high. The methods' agreement is therefore also counted without it."}, {"for": ["bare Rh(111)"], "about": "Plane-wave PAW DFT on slabs in the DFT code, with no zero-point terms. A learned potential proposed the structures, r²SCAN+rVV10 converged them, and any other method is a single point on those. This sort of step passed our check against measurements. Against 3 measured barriers to breaking a C–H bond of an alkyl or of formate, on Cu and Al, with zero-point terms added, r²SCAN+rVV10 was off by 0.17 eV on average (16% of their mean size), and too low in each. On the same structures the error was 0.20 eV (19%) in rev-vdW-DF2, 0.23 eV (22%) in RPBE. Of 2 differences over 0.3 eV between those cases, r²SCAN+rVV10 had the right sign in 2, and was off by 0.21 eV (30%) on average. One reference rests on a desorption peak with an assumed prefactor, and no other bond or metal was checked. The methods' agreement is therefore also counted without them."}], "members": [{"member": "bare Al(111)", "r²SCAN+rVV10": 1.53, "rev-vdW-DF2": 1.45, "RPBE": 1.52}, {"member": "bare Cu(111)", "r²SCAN+rVV10": 0.73, "rev-vdW-DF2": 0.75, "RPBE": 0.88}, {"member": "bare Ir(111)", "r²SCAN+rVV10": 0.45, "rev-vdW-DF2": 0.5, "RPBE": 0.65}, {"member": "bare Mo(110)", "r²SCAN+rVV10": 0.32, "rev-vdW-DF2": 0.29, "RPBE": 0.33}, {"member": "bare Pt(111)", "note": "Its own record lists a doubt.", "r²SCAN+rVV10": 0.64, "rev-vdW-DF2": 0.68, "RPBE": 0.87}, {"member": "bare Rh(111)", "note": "Its own record lists a doubt.", "r²SCAN+rVV10": 0.38, "rev-vdW-DF2": 0.38, "RPBE": 0.52}, {"member": "bare Ru(0001)", "r²SCAN+rVV10": 0.2, "rev-vdW-DF2": 0.24, "RPBE": 0.41}, {"member": "bare Ta(110)", "r²SCAN+rVV10": 0.31, "rev-vdW-DF2": 0.3, "RPBE": 0.32}, {"member": "bare W(110)", "RPBE": 0.31}]}, {"quantity": "the reaction energy, in eV", "methods_and_checks": [{"for": ["bare Al(111)", "bare Cu(111)", "bare Ir(111)", "bare Mo(110)", "bare Pt(111)", "bare Ru(0001)", "bare Ta(110)", "bare W(110)"], "about": "Plane-wave PAW DFT on slabs in the DFT code, with no zero-point terms. A learned potential proposed the structures, r²SCAN+rVV10 converged them, and any other method is a single point on those. This sort of step passed our check against measurements. Against 3 measured barriers to breaking a C–H bond of an alkyl or of formate, on Cu and Al, with zero-point terms added, r²SCAN+rVV10 was off by 0.17 eV on average (16% of their mean size), and too low in each. On the same structures the error was 0.20 eV (19%) in rev-vdW-DF2, 0.23 eV (22%) in RPBE. Of 2 differences over 0.3 eV between those cases, r²SCAN+rVV10 had the right sign in 2, and was off by 0.21 eV (30%) on average. One reference rests on a desorption peak with an assumed prefactor, and no other bond or metal was checked. RPBE has no dispersion term, so can put a state that dispersion binds, as it does a large adsorbed molecule, far too high. The methods' agreement is therefore also counted without it."}, {"for": ["bare Rh(111)"], "about": "Plane-wave PAW DFT on slabs in the DFT code, with no zero-point terms. A learned potential proposed the structures, r²SCAN+rVV10 converged them, and any other method is a single point on those. This sort of step passed our check against measurements. Against 3 measured barriers to breaking a C–H bond of an alkyl or of formate, on Cu and Al, with zero-point terms added, r²SCAN+rVV10 was off by 0.17 eV on average (16% of their mean size), and too low in each. On the same structures the error was 0.20 eV (19%) in rev-vdW-DF2, 0.23 eV (22%) in RPBE. Of 2 differences over 0.3 eV between those cases, r²SCAN+rVV10 had the right sign in 2, and was off by 0.21 eV (30%) on average. One reference rests on a desorption peak with an assumed prefactor, and no other bond or metal was checked. The methods' agreement is therefore also counted without them."}], "members": [{"member": "bare Al(111)", "note": "In RPBE another of its products lies lower.", "r²SCAN+rVV10": 1.05, "rev-vdW-DF2": 0.94, "RPBE": 1.21}, {"member": "bare Cu(111)", "r²SCAN+rVV10": 0.06, "rev-vdW-DF2": 0.1, "RPBE": 0.19}, {"member": "bare Ir(111)", "rev-vdW-DF2": -0.2, "RPBE": -0.02}, {"member": "bare Mo(110)", "r²SCAN+rVV10": -0.64, "rev-vdW-DF2": -0.57, "RPBE": -0.44}, {"member": "bare Pt(111)", "note": "Its own record lists a doubt.", "r²SCAN+rVV10": -0.32, "rev-vdW-DF2": -0.22, "RPBE": -0.02}, {"member": "bare Rh(111)", "note": "Its own record lists a doubt.", "r²SCAN+rVV10": -0.43, "rev-vdW-DF2": -0.35, "RPBE": -0.19}, {"member": "bare Ru(0001)", "r²SCAN+rVV10": -0.5, "rev-vdW-DF2": -0.41, "RPBE": -0.18}, {"member": "bare Ta(110)", "r²SCAN+rVV10": -1.2, "rev-vdW-DF2": -1.0, "RPBE": -0.84}, {"member": "bare W(110)", "r²SCAN+rVV10": -0.78, "rev-vdW-DF2": -0.66, "RPBE": -0.56}]}]}